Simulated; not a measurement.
{"formula": "Sr2FeTiO6", "space_group": "P4/mmm", "property": "magnetic ground state among collinear orders", "method": {"name": "r²SCAN+U (U = 2.5 eV on Fe and 1.4 eV on Ti)", "program": "dft", "known_error": "On oxides and halides with a U in our tests, it told rightly whether a magnet has a net moment or is an antiferromagnet in 158 of 184, missed measured ordered moments by 0.3 μB on average, and gave an order to 10 of 11 that really have none. Its competing phases and elements may have used any of our builds. Put on one zero, their energies agreed within 0.13 meV per atom in nine of ten, but about one magnetic run in fifty ended in another state."}, "notes": ["The moments are spins alone, and a site's is that within a sphere whose radius is about 0.4 of its atom's shortest bond.", "A label such as O2 counts that element's sites, in the structure's order.", "In our tests on oxides, the gap in r²SCAN with a U missed measured ones by 0.5 eV on average, and was about as often too wide as too narrow."], "caution": "Some of these results are doubtful; see the notes after them.", "structure": {"cell": {"a": 3.89, "c": 7.729}, "sites": [["Sr", "2g", 0, 0, 0.2444], ["Fe", "1c", 0.5, 0.5, 0], ["Ti", "1d", 0.5, 0.5, 0.5], ["O", "2e", 0, 0.5, 0.5], ["O", "2f", 0, 0.5, 0], ["O", "2h", 0.5, 0.5, 0.2464]], "relaxed_in": "r²SCAN+U (U = 2.5 eV on Fe and 1.4 eV on Ti)", "starting_structure": "a calculated one from the Materials Project"}, "values": {"magnetic_order": "ferromagnetic", "kind_of_order_is_decided_in_this_method": null, "net_moment_μB_per_formula_unit": 4.0, "magnetisation_T": 0.4, "site_moments_μB": {"Fe": [3.72, 3.17], "O2": 0.06, "O3": [0.05, 0.01]}, "list_of_orders_from_another_structure_or_filling": [{"order": "parallel spins", "energy_meV_per_magnetic_atom": 0}, {"order": "spins opposed in none of the Fe–Fe pairs at 3.89 Å and half at 7.72 Å", "energy_meV_per_magnetic_atom": 19.2}, {"order": "spins opposed in none of the Fe–Fe pairs at 3.89 Å and all at 7.72 Å", "energy_meV_per_magnetic_atom": 39}, {"order": "spins opposed in half of the Fe–Fe pairs at 3.89 Å and none at 7.72 Å", "energy_meV_per_magnetic_atom": 97}, {"order": "spins opposed in all of the Fe–Fe pairs at 3.89 Å and none at 7.72 Å", "energy_meV_per_magnetic_atom": 236}]}, "ground_state": {"method": "r²SCAN+U", "program": "dft", "energy_above_hull_meV_per_atom": 8}, "notes_on_the_results": {"notes": ["By their coarse meshes of k-points, the list's energies can be several meV off.", "The runs in the list of orders may have had another structure, spin state or filling of the orbitals than the ground state, so their energies needn't measure the coupling of its spins.", "The pairs that O bridges at over 140° are Fe–O–Fe at 3.89 Å (180°).", "This is the lowest state found from eight collinear starts and from another calculation's result. The list's distances and energies, per Fe, are from rougher runs with fewer k-points, on the structure to which parallel spins first relaxed. The list leaves out further states.", "Parallel spins end 13.6 meV per Fe lower from a later start than from an earlier one, which may come from another structure, other moments or another filling of the orbitals.", "A distortion to a lower symmetry shifts atoms by up to 0.03 Å, which is averaged out in the structure that is given. Before that averaging, half of Fe has 6 O (2 at 1.88 and 4 at 1.91 Å) and half has 6 O (2 at 1.93 and 4 at 1.98 Å). Without that distortion it may have no gap.", "The electrons with a U may settle in several states, and this is the lowest that a search found in this cell.", "The search for the ground state also went on from the structure and moments of another calculation of this crystal, which had ended lower than its usual starts, and whose times aren't counted here. That calculation began from its own structure, in space group I4/mmm, which may have been a measured one.", "An antiferromagnet with a longer period may be lower."]}}